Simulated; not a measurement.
{"formula": "RaMn2As2", "space_group": "I4/mmm", "property": "electric field gradients and quadrupole couplings", "method": {"name": "r²SCAN+rVV10", "program": "dft", "known_error": "In our tests on 74 crystals, none a known magnet or with a U, 83 quadrupole couplings lay typically 10% from the measured ones, but small ones can be far off, and in four salts with nearly degenerate d orbitals Fe's Mössbauer splittings were mostly 1.6 to 3 times too large."}, "notes": ["The gradients are for atoms at rest. Vzz is the tensor's principal value of largest size. A coupling is the size of eQVzz/h, for the isotope's tabulated quadrupole moment Q (Stone, IAEA, INDC(NDS)-0833, 2021).", "We haven't compared a gradient at Ra with measurement, so the known error doesn't cover it.", "The gradients are those of the magnetic state, whose order, uneven filling of the orbitals or slight distortion can give a site a gradient or an asymmetry that the structure's symmetry forbids. Where it makes a site's atoms differ, the largest is given. An NQR line leaves out the hyperfine field of that order, which would split it.", "The values leave out spin–orbit coupling.", "The remaining notes are on the crystal's structure and ground state.", "Nearly all the compounds of Ra from which the hull is built are copies of like elements' compounds, so a missing competing phase is likelier than usual.", "Without a U, the gap in r²SCAN+rVV10 of a compound with moments on an open d shell can be several times too narrow.", "r²SCAN+rVV10 can choose the wrong magnetic order, or give one to a crystal that really has none."], "structure": {"cell": {"a": 4.182, "c": 13.655}, "sites": [["Ra", "2a", 0, 0, 0], ["Mn", "4d", 0, 0.5, 0.25], ["As", "4e", 0, 0, 0.3568]], "relaxed_in": "r²SCAN+rVV10", "starting_structure": "a guess, made by putting other elements into another crystal's structure, with its cell estimated from like compounds, by learned potentials and a fit to DFT's volumes"}, "values": {"sites": {"Ra": {"Vzz_1e21_V_per_m2": -11.2, "asymmetry": 0.0}, "Mn": {"Vzz_1e21_V_per_m2": 2.24, "asymmetry": 0.0, "isotope": "55Mn", "quadrupole_coupling_size_MHz": 17.9, "highest_NQR_line_MHz": 5.36}, "As": {"Vzz_1e21_V_per_m2": -1.28, "asymmetry": 0.0, "Vzz_axis": "along c", "isotope": "75As", "quadrupole_coupling_size_MHz": 9.66, "highest_NQR_line_MHz": 4.83}}}, "ground_state": {"method": "r²SCAN+rVV10", "program": "dft", "energy_above_hull_meV_per_atom": 0, "magnetic_order": "antiferromagnetic"}, "notes_on_the_results": {"notes": ["By Löwdin's projections, As's p orbital along the axis of Vzz holds 1.43 electrons, and the two across it 1.41 each on average. These counts move charge from anions to cations, so they compare only between sites with like neighbours, and to about 0.03 electron. In our tests an imbalance of under 0.2 electron followed the gradient poorly."]}, "run_times": {"this_property": ["r²SCAN+rVV10 single point with electric field gradients (5 atoms, 400 k-points, spin-polarised): 65 s on 4 vCPUs (Intel Xeon).", "r²SCAN+rVV10 single point (5 atoms, 400 k-points, spin-polarised): 65 s on 4 vCPUs (Intel Xeon).", "Together these used 8.7 vCPU-minutes."]}}